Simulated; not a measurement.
{"formula": "Bi2O2Se", "space_group": "I4/mmm", "property": "infrared spectrum", "method": {"name": "r²SCAN, from the harmonic vibrations at Γ and the Born charges", "program": "dft", "known_error": "In our tests of r²SCAN on 200 measured infrared and Raman lines of 41 crystals, half of the frequencies were within 1.6% and nine in ten within 7%, soft ones worst, but no intensity was compared with a measurement."}, "notes": ["By symmetry, the optical modes are A1g + B1g + 2Eg, seen in Raman spectra alone; and 2A2u + 2Eu, seen in infrared spectra alone.", "The lines are at their harmonic, transverse frequencies. Stability away from Γ wasn't calculated. Intensities are areas, averaged over directions and for a mole of the formula as it's written. A relative one has the largest as 100, and is null where symmetry forbids the line. Brackets give the direction of the field that is absorbed. Only the main shares of the kinetic energy are given. A line with no motion named may still stretch bonds.", "The values leave out spin–orbit coupling.", "The remaining notes are on the crystal's structure and ground state.", "Without spin–orbit coupling, the gap in r²SCAN of a compound of Pb, Bi or Po can be far wider than the real one, as it is in PbTe and Bi₂Te₃.", "With spin–orbit coupling a gap in r²SCAN is usually too narrow, so it needn't be nearer the real one than the gap without."], "caution": "Some of these results are doubtful; see the notes after them.", "values": {"infrared_active_lines": 4, "strongest_line_cm-1": 258, "its_intensity_km_per_mol": 3427, "total_intensity_km_per_mol": 7281, "highest_polar_longitudinal_frequency_cm-1": 513, "lines": [{"frequency_cm-1": 17, "symmetry": "Eu (⊥ c)", "relative_intensity": 48, "raman_active": false, "kinetic_energy": "Se 79%, Bi 19%"}, {"frequency_cm-1": 45, "symmetry": "A2u (∥ c)", "relative_intensity": 16, "raman_active": false, "kinetic_energy": "Se 79%, Bi 18%"}, {"frequency_cm-1": 64, "symmetry": "Eg", "relative_intensity": null, "raman_active": true, "kinetic_energy": "Bi 100%"}, {"frequency_cm-1": 165, "symmetry": "A1g", "relative_intensity": null, "raman_active": true, "kinetic_energy": "Bi 100%"}, {"frequency_cm-1": 258, "symmetry": "Eu (⊥ c)", "relative_intensity": 100, "raman_active": false, "kinetic_energy": "O 91%", "motion": "stretches Bi–O"}, {"frequency_cm-1": 364, "symmetry": "B1g", "relative_intensity": null, "raman_active": true, "kinetic_energy": "O 100%", "motion": "stretches Bi–O"}, {"frequency_cm-1": 388, "symmetry": "A2u (∥ c)", "relative_intensity": 49, "raman_active": false, "kinetic_energy": "O 92%", "motion": "stretches Bi–O"}, {"frequency_cm-1": 433, "symmetry": "Eg", "relative_intensity": null, "raman_active": true, "kinetic_energy": "O 100%", "motion": "stretches Bi–O"}]}, "structure": {"cell": {"a": 3.893, "c": 12.287}, "sites": [["Bi", "4e", 0, 0, 0.3524], ["O", "4d", 0, 0.5, 0.25], ["Se", "2a", 0, 0, 0]], "relaxed_in": "r²SCAN", "starting_structure": "a calculated one from the Materials Project"}, "ground_state": {"method": "r²SCAN", "program": "dft", "energy_above_hull_meV_per_atom": 0, "magnetic_order": "none"}, "notes_on_the_results": {"notes": ["The Born charges, as means over directions and each element's atoms, are 5.91 for Bi, −3.96 for O and −3.90 for Se.", "The polar mode at 17 cm⁻¹ is so soft that a small error in the forces would move it far.", "The lowest vibration at Γ, at 17 cm⁻¹, is too near zero to tell whether the crystal would distort."]}, "run_times": {"this_property": ["r²SCAN DFPT Γ-point phonons, permittivity and Born charges with their ground state (5 atoms, 147 k-points, 384-point k-mesh for the field's response in a reduced basis): 3.2 min on 4 vCPUs (AMD EPYC).", "r²SCAN DFPT Γ-point phonons, permittivity and Born charges with their ground state (5 atoms, 800 k-points, 1,600-point k-mesh for the field's response in a reduced basis): 2.8 min on 16 vCPUs (AMD EPYC).", "Together these used 57 vCPU-minutes."]}}